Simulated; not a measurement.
{"formula": "NH4V3O7", "space_group": "P-1", "property": "electronic permittivity and Born charges", "method": {"name": "HSE06 perturbation theory, with the ions held, on the structure from r²SCAN+U+rVV10 (U = 1 eV on V), in its magnetic order", "program": "dft", "known_error": "In our tests of HSE06 on 15 magnetic insulators, beside four in which it gave no value or didn't finish, the electronic permittivity was typically 6% from the measured one, and no crystal's mean error was much over 10%, except in two compounds of Eu, whose values were 20 and 51% too high, but no tested crystal was molecular or hydrogen-bonded or was made of layers or chains."}, "notes": ["The indices and the reflectance, at normal incidence, hold well below the gap and above the vibrations, and the polarisability is by Clausius and Mossotti's relation. A single permittivity is a mean over directions, and the single index and the reflectance follow from the mean electronic permittivity. The principal indices are listed lowest first, and the birefringence is their spread.", "Tensors have x along a and y in the plane of a and b, and a Born tensor is that of the atom at its site's listed position, with a row for each direction of the field. An element's sites are numbered in the structure's order.", "The structure's stability wasn't tested in HSE06.", "The remaining notes are on the crystal's structure and ground state.", "r²SCAN+U+rVV10 can choose the wrong magnetic order, or give one to a crystal that really has none.", "A U can give moments to a compound with one d electron that really has none, as it does the metal SrVO₃, and VO₂, whose ions really pair."], "caution": "Some of these results are doubtful; see the notes after them.", "values": {"electronic_permittivity": 4.38, "refractive_index": 2.09, "principal_refractive_indices": [1.93, 2.083, 2.252], "birefringence": 0.322, "reflectance_below_the_gap": 0.125, "electronic_polarisability_Å3_per_formula_unit": 18.3, "electronic_permittivity_tensor": [[4.34, -0.03, -0.03], [-0.03, 5.04, 0.19], [-0.03, 0.19, 3.75]], "born_charges_e": [{"site": "N", "mean": -0.74, "tensor": [[-0.63, 0.06, 0.13], [0.07, -0.48, -0.01], [0.24, 0.23, -1.11]]}, {"site": "H1", "mean": 0.49, "tensor": [[0.5, -0.24, 0.13], [-0.2, 0.52, -0.12], [0.34, -0.44, 0.46]]}, {"site": "H2", "mean": 0.67, "tensor": [[0.54, 0.19, -0.25], [0.14, 0.38, -0.07], [-0.54, -0.26, 1.1]]}, {"site": "H3", "mean": 0.55, "tensor": [[0.53, -0.16, -0.27], [-0.12, 0.37, 0.16], [-0.41, 0.33, 0.74]]}, {"site": "H4", "mean": 0.53, "tensor": [[0.34, -0.02, 0.06], [-0.02, 0.34, 0.1], [0.09, 0.02, 0.9]]}, {"site": "V1", "mean": 3.7, "tensor": [[3.61, -0.04, -0.04], [-0.01, 3.85, 0.19], [0.04, -0.15, 3.65]]}, {"site": "V2", "mean": 4.16, "tensor": [[4.65, 0.03, -0.13], [0.05, 4.5, -1.77], [-0.06, -0.07, 3.33]]}, {"site": "V3", "mean": 4.67, "tensor": [[6.33, -0.03, 0.13], [-0.1, 4.11, 0.55], [0.01, -0.02, 3.57]]}, {"site": "O1", "mean": -2.56, "tensor": [[-4.94, 0.05, -0.01], [0.07, -2.12, -0.38], [-0.01, -0.33, -0.63]]}, {"site": "O2", "mean": -2.44, "tensor": [[-3.91, 0.02, 0.03], [0, -2.13, 0.05], [0.03, -0.34, -1.29]]}, {"site": "O3", "mean": -2.33, "tensor": [[-3.39, -0.01, 0.01], [0, -2.36, 0.38], [0, 0.15, -1.23]]}, {"site": "O4", "mean": -1.44, "tensor": [[-0.99, 0.12, -0.13], [0.12, -0.76, 0.16], [-0.1, 0.8, -2.57]]}, {"site": "O5", "mean": -1.68, "tensor": [[-0.95, 0, 0.14], [-0.03, -0.86, -0.04], [0.17, 0.26, -3.24]]}, {"site": "O6", "mean": -1.91, "tensor": [[-0.98, 0.05, 0.2], [0.01, -2.49, 1.52], [0.19, 0.36, -2.27]]}, {"site": "O7", "mean": -1.67, "tensor": [[-0.73, -0.02, -0.01], [0.02, -2.87, -0.74], [0, -0.53, -1.41]]}]}, "structure": {"cell": {"a": 3.712, "b": 8.264, "c": 9.9, "alpha": 92.7, "beta": 100.34, "gamma": 102.78}, "sites": [["N", "2i", 0.0761, 0.2634, 0.4176], ["H", "2i", 0.0539, 0.6496, 0.628], ["H", "2i", 0.1103, 0.8139, 0.5341], ["H", "2i", 0.1713, 0.1978, 0.3461], ["H", "2i", 0.2961, 0.3229, 0.4937], ["V", "2i", 0.286, 0.8486, 0.2305], ["V", "2i", 0.3446, 0.139, 0.0541], ["V", "2i", 0.3875, 0.4388, 0.8283], ["O", "2i", 0.1342, 0.6143, 0.1581], ["O", "2i", 0.1969, 0.8955, 0.9954], ["O", "2i", 0.2599, 0.1862, 0.8289], ["O", "2i", 0.3348, 0.4889, 0.671], ["O", "2i", 0.3703, 0.8481, 0.3961], ["O", "2i", 0.3958, 0.0967, 0.2208], ["O", "2i", 0.4715, 0.3709, 0.0724]], "relaxed_in": "r²SCAN+U+rVV10 (U = 1 eV on V)", "starting_structure": "a calculated one from the Materials Project"}, "ground_state": {"method": "r²SCAN+U+rVV10", "program": "dft", "energy_above_hull_meV_per_atom": 40, "magnetic_order": "ferromagnetic", "kind_of_order_is_decided_in_this_method": false}, "notes_on_the_results": {"notes": ["For one entry of the Born tensor of the site O7, r²SCAN+U+rVV10 gives −0.72 e and HSE06 gives −2.87 e. So large a difference is rare in our runs, and either calculation's Born charges may be far off, as may any figure that rests on them.", "Light that passes straight through the layers has indices of 2.083 and 2.244, which differ by 0.160.", "Where the gap without exact exchange is narrow or closed, as it is here, HSE06's electronic permittivity can be far off.", "The remaining notes are on the crystal's structure and ground state.", "The crystal's relaxation began in space group C2/m with 30 atoms in the primitive cell, and didn't keep that symmetry.", "The magnetic order is undecided, since an order that lay near or below parallel spins in rougher runs has no final run on this structure."]}, "run_times": {"this_property": ["HSE06 single point (30 atoms, 36 k-points, spin-polarised): 13 min on 16 vCPUs (Intel Xeon).", "HSE06 DFPT permittivity and Born charges with their ground state (30 atoms, 36 k-points, further k-points of its own for the field's response, spin-polarised): 17 min on 32 vCPUs (Intel Xeon).", "Together these used 13 vCPU-hours."]}}